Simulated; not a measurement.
{"material": "amorphous Ge₈Te₇₈Se₁₄", "nominal_atomic_percent": {"Ge": 8.0, "Se": 14.0, "Te": 78.0}, "how_its_cells_were_made": "A learned potential (a NEP) cooled 6 melts of about 100 atoms (starting temperature 1200 K) at 0.7 to 2.1 K/ps, under 0.3 GPa, and another, PET-MAD, annealed them. VASP, in r²SCAN+rVV10 without spin, then relaxed each glass's atoms and volume at 0 K. The melts were cooled under a load, which was chosen to bring six trial glasses near their measured densities. So fast a quench leaves more disorder than a real glass has, and the composition may really crystallise or unmix.", "cell": "Number 3 of 6. One cell's values scatter about the glass's.", "atoms_in_the_cell": {"Ge": 8, "Se": 14, "Te": 78}, "structure": {"method": "A learned potential's quench, last relaxed in r²SCAN+rVV10 by our DFT code.", "cubic_cell_side_angstrom": 15.24, "positions_angstrom": {"Ge": [[8.23, 10.63, 7.65], [0.25, 13.29, 5.32], [15.2, 9.13, 9.26], [14.38, 13.16, 8.83], [3.74, 12.14, 4.72], [13.71, 3.73, 4.87], [13.96, 8.07, 0.53], [5.84, 11.09, 2.06]], "Se": [[8.95, 11.47, 9.75], [10.15, 2.95, 1.58], [12.3, 2.04, 3.93], [0.92, 12.3, 7.32], [1.59, 12.25, 3.63], [0.62, 14.64, 10.16], [6.02, 4.73, 6.61], [8.9, 6.31, 13.29], [4.2, 9.82, 5.02], [5.38, 13.06, 3.28], [6.04, 11.79, 15.07], [14.65, 11.11, 10.46], [3.78, 13.14, 6.87], [7.71, 12.3, 6.04]], "Te": [[13.87, 8.95, 7.02], [9.11, 5.98, 3.68], [4.13, 6.22, 5.82], [3.64, 8.82, 14.42], [1.79, 3.51, 12.04], [2.65, 6.21, 8.23], [11.33, 7.7, 0.7], [13.08, 13.55, 1.45], [12.96, 4.55, 12.57], [5.29, 6.05, 2.57], [9.86, 9.22, 6.19], [5.13, 2.29, 6.42], [12.99, 0.37, 7.5], [6.57, 7.96, 10.16], [10.48, 3.23, 8.08], [5.19, 4.77, 13.75], [2.28, 2.98, 0.77], [9.15, 14.2, 12.32], [6.17, 14.16, 6.89], [3.98, 9.24, 2.48], [3.56, 2.05, 13.65], [12.34, 11.36, 7.2], [9.73, 14.83, 2.59], [7.63, 7.58, 5.55], [1.04, 7.01, 3.75], [12.23, 2.25, 0.05], [3.94, 13.17, 14.59], [10.01, 12.03, 13.91], [1.91, 11.25, 15.0], [13.5, 1.26, 10.36], [0.53, 13.8, 0.62], [1.03, 0.53, 4.75], [14.65, 1.58, 13.19], [11.16, 14.57, 14.63], [8.24, 10.06, 2.2], [11.5, 10.71, 10.19], [14.12, 1.62, 2.12], [0.25, 6.17, 14.8], [9.12, 0.16, 5.43], [8.41, 6.02, 9.19], [6.42, 7.35, 13.65], [12.01, 13.46, 10.64], [14.05, 7.51, 11.06], [6.12, 12.69, 10.13], [0.33, 14.15, 13.04], [6.0, 9.27, 7.79], [5.05, 1.31, 10.55], [4.0, 5.2, 11.28], [14.0, 10.11, 14.19], [2.59, 9.04, 9.31], [6.13, 3.35, 2.88], [12.08, 10.85, 0.95], [10.77, 7.31, 9.79], [8.67, 1.44, 9.23], [3.43, 13.78, 10.06], [3.35, 2.17, 8.47], [9.9, 12.12, 3.23], [10.21, 8.24, 12.4], [6.59, 14.97, 13.11], [0.32, 2.62, 6.45], [11.22, 2.8, 11.27], [10.73, 14.19, 8.16], [9.46, 2.91, 5.43], [14.41, 4.99, 9.98], [6.65, 1.3, 0.2], [2.5, 11.36, 11.2], [5.18, 10.64, 11.76], [13.02, 12.7, 4.8], [15.19, 5.97, 7.26], [11.77, 7.23, 3.49], [8.55, 3.19, 14.82], [15.12, 4.63, 2.8], [12.32, 5.41, 6.25], [3.65, 2.13, 2.96], [14.42, 8.93, 3.03], [7.59, 6.8, 1.26], [6.96, 3.38, 10.4], [1.37, 7.85, 12.94]]}}, "density": {"method": "The volume that VASP's r²SCAN+rVV10 gave after the learned potential's quench.", "known_error": "It was about 4% under the measured density in 32 chalcogenide glasses and films.", "g_per_cm3": 5.46}, "thermal_conductivity": {"method": "Calculated by the harmonic theory of Allen and Feldman, in r²SCAN+rVV10 without spin, by our plane-wave PAW DFT code. That relaxed the cell's atoms again at its volume, to 0.003 eV/Å, and found its force constants by perturbation theory, at 300 eV and Γ. They were interpolated to 4×4×4 wavevectors. The long-ranged forces of the Born charges are left out in this cell, where the filled and empty levels at that k-point, which may be a defect's, lie within 0.5 eV, and the levels there are smeared by 0.05 eV. A mode's diffusivity sums its couplings to the others by the heat flux, and we gave that sum's delta function a Gaussian's standard deviation of 0.27 meV, which is four spacings of the lower half of the modes. The modes have Bose–Einstein statistics, and the structure is frozen at every temperature. Anharmonicity, the long free paths of sound waves, any electrons' heat and a film's interfaces are left out.", "known_error": "It usually reads low, and it failed its check on changes. For about 35 chalcogenide glasses and films at room temperature, it gave a median of about 0.75 of the measured value, and 0.6 to 1.15 for eight in ten. Most bulk selenides read about 0.7, as did Ge₂Sb₂Te₅, the best-measured film, while one laboratory's films and two Te-rich glasses mostly read high. It followed the changes among bulk Ge–Ga–Se glasses, but among like tellurides it did worse than assuming none. Other temperatures are unchecked, and many such glasses soften or crystallise below 600 K.", "at_300_k_w_per_m_k": 0.137, "along_x_y_and_z_at_300_k_w_per_m_k": [0.142, 0.127, 0.142], "by_temperature_w_per_m_k": {"100 K": 0.13, "150 K": 0.134, "200 K": 0.136, "250 K": 0.136, "300 K": 0.137, "400 K": 0.137, "500 K": 0.137, "600 K": 0.137}}, "notes_on_the_results": {"remarks": ["1 of the 6 melts showed Bragg peaks at first, and ended amorphous only when cooled again, faster."]}, "run_times": ["r²SCAN+rVV10 relaxation, perturbation theory and Allen–Feldman sums in our DFT code (100 atoms): 3,172 s on 16 vCPUs (AMD EPYC)."]}